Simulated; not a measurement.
{"material": "Fddd TiSi₂(001) on P4/mmm MnPd(110)", "family": "joints between two conductors", "design": {"substrate": "MnPd", "film": "TiSi2", "fit": 1}, "method": "One abrupt interface between two stoichiometric slabs in vacuum, at 0 K, with the film strained to the substrate. Indices are on the axes of each space group's standard setting. Each crystal was relaxed beforehand in r²SCAN+rVV10 in VASP. The learned potential PET-MAD ranked its faces and endings, and with D3 chose the arrangement, and but for magnetic metals and some other magnets set the film's thinning and inner displacements and each slab's far face, which DFT holds as they are. r²SCAN+rVV10 in our DFT code (PAW, 480 eV, dipole correction) relaxed up to 6 Å on each side of the interface, and the same atoms of each slab alone, for up to three pairs of endings. The values are those of the pair with the highest work of separation less the cost of its two cuts, which is the potential's less what the bare slabs gain in DFT.", "check_against_measurements": {"summary": "The works were compared with published values for 30 pairs. The 6 pairs of solid elements, whose values rest on estimated surface energies, were 0.27 J/m² off (root mean square), but the 24 of a metal on a carbide, nitride or boride, mostly measured as liquid drops and then raised by 28% (the median by which the solid metals' calculated surface energies exceed their liquids' measured surface tensions), were 1.3 J/m² too high on average, and their differences hardly beat predicting none (1.15 against 1.26 J/m²). The work functions of 41 faces, nearly all of elements, were 0.31 eV off, and 0.11 eV too low on average. Works between other compounds, and the distance, are unchecked. About a fifth of the library was added after this comparison: most of its magnets, ordered alloys and semimetals, every crystal of over 24 atoms, and those with Pr, Nd or a noble gas.", "properties": {"work of separation": {"bar": "missed, with an error in a change of 1.18 J/m², against a bar of 0.45 and 1.44 for predicting no change", "least_change_taken_as_resolved": "1.45 J/m²"}, "contact potential": {"bar": "missed, with an error in a change of 0.41 eV, against a bar of 0.30 and 0.82 for predicting no change", "least_change_taken_as_resolved": "0.45 eV"}}}, "warnings": ["r²SCAN often makes a magnetic metal's moments too large, as it may MnPd's.", "Nothing tests how far the two crystals would react in time, or whether this interface could be grown. Other faces, endings or oxygen contents can give very different values."], "substrate": {"formula": "MnPd", "space_group": "P4/mmm", "lattice_lengths_A": [2.842, 2.842, 3.6], "face": "(110)", "cells_in_the_ending": 1, "outer_planes_before_relaxing": "MnPd, MnPd at 2.0 Å", "on_the_relaxed_bare_face": "each element's outermost atom lies at a depth of 0.0 Å for Mn and 0.1 Å for Pd", "bare_work_function_eV": 4.21}, "film": {"formula": "TiSi2", "space_group": "Fddd", "lattice_lengths_A": [4.777, 8.226, 8.508], "face": "(001)", "cells_in_the_ending": 1, "outer_planes_before_relaxing": "TiSi₂, TiSi₂ at 2.1 Å", "on_the_relaxed_bare_face": "each element's outermost atom lies at a depth of 0.0 Å for Ti and 0.0 Å for Si", "note": "The lattice lengths are the unstrained crystal's, and the bare levels the strained film's.", "bare_work_function_eV": 3.75}, "fit": "3 cells of TiSi₂(001) on 4 of MnPd(110), with [010] along [1-10], in 57.9 Å² and 102 atoms; the film is strained by +0.5% and −2.3% in the plane and +0.5% along its normal", "values": {"work_of_separation_J_per_m2": 3.13, "shortest_distance_across_A": 2.36, "contact_potential_eV": -0.46}, "standard_errors": {}, "definitions": {"work_of_separation_J_per_m2": "The energy to part the interface into two relaxed slabs, with the film still strained.", "shortest_distance_across_A": "The shortest distance between an atom of the substrate and one of the film.", "contact_potential_eV": "The film's work function less the substrate's, on the bare faces that join."}, "search": ["the learned potential PET-MAD, with D3's dispersion, relaxed 32 placings, and has a work of separation of 4.31 J/m² for this one", "MnPd ends, before relaxing and in one cell of its face, in MnPd, MnPd at 2.0 Å", "TiSi₂ ends, before relaxing and in one cell of its face, in TiSi₂, TiSi₂ at 2.1 Å", "MnPd's (110) is (100) on the fcc-like axes that are often used for it", "the potential has no spin, and was given V in place of Mn", "in the search, magnetic MnPd kept its bulk's structure throughout"], "other_endings": [], "bonding": "shortest distance across 2.36 Å (Si–Pd, the film's atom first); contacts within 1.17 times their covalent radii and 0.7 Å of both atoms' shortest: Si–Pd 13.8 per nm² at 2.36–2.81 Å, Si–Mn 10.4 per nm² at 2.52–2.73 Å, Ti–Mn 6.9 per nm² at 2.57–3.18 Å, Ti–Pd 6.9 per nm² at 2.95–3.04 Å", "magnetism": ["bulk MnPd is antiferromagnetic, with 4.1 µB on Mn, which came lowest from 6 collinear starts in VASP's r²SCAN before it was relaxed, by 89 meV for each magnetic atom; longer and non-collinear orders weren't tried, and the real crystal's may differ", "in our DFT code's spheres, which differ from VASP's, its magnetic atoms nearest the interface have 3.8 to 3.9 µB on Mn, against 4.3 µB on Mn at the bare face; inside the slab they have 4.1 µB on Mn", "MnPd's cells are counted as magnetic ones, and its slab's moments needn't cancel", "with spins started as in the bulk, the joined cell has −3.7 µB, and its parts 0.0"], "moments_of_the_structures_atoms_bohr_magnetons": [-0.07, -4.31, 4.1, -0.02, 0.0, -4.09, 4.07, 0.01, -0.0, -4.09, 3.84, 0.08, -0.07, -4.31, 4.1, -0.02, -0.0, -4.09, 4.07, 0.01, 0.07, -4.08, 3.84, 0.07, -0.07, -4.31, 4.11, -0.02, 0.0, -4.1, 4.09, 0.01, 0.0, -4.04, 3.8, 0.06, -0.07, -4.31, 4.1, -0.02, -0.0, -4.1, 4.1, 0.01, 0.07, -4.01, 3.89, 0.08, -0.08, -0.0, -0.0, 0.02, -0.0, -0.0, 0.0, -0.0, -0.0, -0.03, 0.0, 0.0, -0.02, 0.01, -0.0, -0.26, -0.02, -0.03, -0.07, -0.0, -0.0, 0.0, -0.0, -0.0, -0.0, 0.0, 0.0, -0.0, 0.0, 0.0, -0.02, -0.01, -0.0, -0.27, -0.03, -0.02, -0.05, -0.0, -0.0, 0.0, -0.0, -0.0, 0.0, -0.0, -0.0, -0.0, 0.0, 0.0, -0.01, -0.0, 0.01, -0.24, -0.04, -0.02], "structure": {"cell_A": [[0.0, 8.037, 0.0], [-7.199, -4.019, 0.0], [0.0, 0.0, 35.84]], "symbols": "Pd Mn Mn Pd Pd Mn Mn Pd Pd Mn Mn Pd Pd Mn Mn Pd Pd Mn Mn Pd Pd Mn Mn Pd Pd Mn Mn Pd Pd Mn Mn Pd Pd Mn Mn Pd Pd Mn Mn Pd Pd Mn Mn Pd Pd Mn Mn Pd Ti Si Si Ti Si Si Ti Si Si Ti Si Si Ti Si Si Ti Si Si Ti Si Si Ti Si Si Ti Si Si Ti Si Si Ti Si Si Ti Si Si Ti Si Si Ti Si Si Ti Si Si Ti Si Si Ti Si Si Ti Si Si", "substrate_atoms": 48, "positions_from_the_learned_potential_A": [[-1.8, 0.0, 6.54], [-3.6, 2.01, 6.54], [-3.6, 0.0, 8.55], [-1.8, 2.01, 8.55], [-1.8, 0.0, 10.55], [-3.6, 2.01, 10.55], [-3.6, 0.0, 12.56], [-1.8, 2.01, 12.56], [-1.8, 0.0, 14.57], [-3.6, 2.01, 14.57], [-3.6, 0.0, 16.58], [-1.8, 2.01, 16.58], [-1.8, 4.02, 6.54], [-3.6, -2.01, 6.54], [-3.6, 4.02, 8.55], [-1.8, 6.03, 8.55], [-1.8, 4.02, 10.55], [-3.6, -2.01, 10.55], [-3.6, 4.02, 12.56], [-1.8, 6.03, 12.56], [-1.8, 4.02, 14.57], [-3.6, -2.01, 14.57], [-3.6, 4.02, 16.58], [-1.8, 6.03, 16.58], [-5.4, 4.02, 6.54], [0.0, 2.01, 6.54], [0.0, 0.0, 8.55], [-5.4, -2.01, 8.55], [-5.4, 4.02, 10.55], [0.0, 2.01, 10.55], [0.0, 0.0, 12.56], [-5.4, -2.01, 12.56], [-5.4, 4.02, 14.57], [0.0, 2.01, 14.57], [0.0, 0.0, 16.58], [-5.4, -2.01, 16.58], [-5.4, 0.0, 6.54], [0.0, 6.03, 6.54], [0.0, 4.02, 8.55], [-5.4, 2.01, 8.55], [-5.4, 0.0, 10.55], [0.0, 6.03, 10.55], [0.0, 4.02, 12.56], [-5.4, 2.01, 12.56], [-5.4, 0.0, 14.57], [0.0, 6.03, 14.57], [0.0, 4.02, 16.58], [-5.4, 2.01, 16.58], [-1.2, 5.78, 29.3], [-5.92, 0.47, 29.27], [-6.09, 3.04, 29.27], [-0.0, 3.76, 27.18], [-4.79, 1.06, 27.16], [-0.02, 6.47, 27.16], [-6.0, 1.75, 25.05], [-5.99, 4.47, 25.04], [-6.01, -0.96, 25.04], [-0.0, 7.78, 22.95], [-0.01, 5.06, 22.94], [-4.82, 2.48, 22.93], [-1.19, 5.75, 20.79], [-5.98, 0.48, 20.8], [-6.03, 3.06, 20.8], [-4.92, 3.84, 18.7], [-4.75, 1.0, 18.66], [-0.04, 6.29, 18.44], [-6.0, -2.26, 29.3], [-3.52, 4.49, 29.27], [-3.69, -0.98, 29.27], [-4.8, 3.76, 27.18], [-2.39, 5.08, 27.16], [-4.82, -1.57, 27.16], [-3.6, 5.77, 25.05], [-3.59, 0.45, 25.04], [-3.61, 3.06, 25.04], [-4.8, -0.25, 22.94], [-4.81, 5.07, 22.94], [-2.38, 6.47, 22.94], [-5.99, -2.24, 20.8], [-3.62, 4.48, 20.84], [-3.55, -0.93, 20.85], [-2.32, -0.21, 18.71], [-2.45, 5.08, 18.67], [-4.55, -1.53, 18.69], [-3.6, 1.76, 29.3], [-1.12, 0.47, 29.27], [-1.29, 3.04, 29.27], [-2.4, -0.26, 27.18], [-7.19, -2.96, 27.16], [-2.42, 2.45, 27.16], [-1.2, 1.75, 25.05], [-1.19, 4.47, 25.04], [-1.21, 7.08, 25.04], [-2.41, 3.76, 22.94], [-2.41, 1.05, 22.95], [-7.2, -1.55, 22.94], [-3.62, 1.77, 20.83], [-1.21, 0.43, 20.85], [-1.25, 3.03, 20.82], [-7.18, -0.41, 18.73], [-0.03, 0.99, 18.76], [-2.66, 2.58, 18.65]], "relaxed_positions_A": [[-1.8, 0.0, 6.54], [-3.6, 2.01, 6.54], [-3.6, 0.0, 8.55], [-1.8, 2.01, 8.55], [-1.8, 0.0, 10.55], [-3.6, 2.01, 10.55], [-3.58, -0.0, 12.56], [-1.82, 2.0, 12.57], [-1.82, 0.01, 14.63], [-3.59, 2.01, 14.7], [-3.72, -0.01, 16.61], [-1.59, 2.01, 16.83], [-1.8, 4.02, 6.54], [-3.6, -2.01, 6.54], [-3.6, 4.02, 8.55], [-1.8, 6.03, 8.55], [-1.8, 4.02, 10.55], [-3.6, -2.01, 10.55], [-3.62, 4.02, 12.55], [-1.81, 6.04, 12.57], [-1.85, 4.01, 14.51], [-3.6, -2.01, 14.65], [-3.47, 3.99, 16.61], [-1.71, 6.03, 16.63], [-5.4, 4.02, 6.54], [0.0, 2.01, 6.54], [0.0, 0.0, 8.55], [-5.4, -2.01, 8.55], [-5.4, 4.02, 10.55], [0.0, 2.01, 10.55], [0.0, 0.0, 12.58], [-5.39, -2.02, 12.57], [-5.37, 4.01, 14.62], [-0.02, 1.97, 14.55], [0.01, -0.02, 16.61], [-5.52, -2.0, 16.63], [-5.4, 0.0, 6.54], [0.0, 6.03, 6.54], [0.0, 4.02, 8.55], [-5.4, 2.01, 8.55], [-5.4, 0.0, 10.55], [0.0, 6.03, 10.55], [-0.0, 4.02, 12.56], [-5.38, 2.02, 12.57], [-5.35, 0.01, 14.51], [0.01, 6.08, 14.54], [0.0, 4.04, 16.21], [-5.53, 2.01, 16.75], [-1.23, 6.01, 29.46], [-5.94, 0.71, 29.43], [-6.11, 3.27, 29.42], [-0.03, 4.0, 27.33], [-4.81, 1.29, 27.32], [-0.04, 6.7, 27.31], [-6.03, 1.99, 25.2], [-6.02, 4.7, 25.2], [-6.04, -0.72, 25.2], [-0.03, 8.02, 23.07], [-0.03, 5.3, 23.06], [-4.83, 2.7, 23.08], [-1.23, 5.99, 20.92], [-6.0, 0.69, 20.91], [-6.05, 3.29, 20.93], [-4.91, 4.02, 18.83], [-4.69, 1.2, 18.82], [-0.03, 6.66, 18.74], [-6.03, -2.03, 29.46], [-3.54, 4.72, 29.43], [-3.71, -0.75, 29.42], [-4.83, 4.0, 27.33], [-2.41, 5.31, 27.32], [-4.84, -1.34, 27.31], [-3.63, 6.01, 25.2], [-3.62, 0.68, 25.2], [-3.64, 3.29, 25.2], [-4.83, -0.02, 23.08], [-4.84, 5.31, 23.07], [-2.41, 6.7, 23.07], [-6.03, -2.02, 20.93], [-3.64, 4.69, 20.97], [-3.61, -0.72, 20.97], [-2.35, -0.04, 18.84], [-2.57, 5.33, 18.78], [-4.68, -1.34, 18.79], [-3.63, 1.99, 29.46], [-1.14, 0.71, 29.43], [-1.31, 3.27, 29.42], [-2.43, -0.02, 27.33], [-7.21, -2.72, 27.32], [-2.44, 2.68, 27.31], [-1.23, 1.99, 25.2], [-1.22, 4.7, 25.2], [-1.24, 7.31, 25.2], [-2.43, 3.99, 23.07], [-2.42, 1.28, 23.08], [-7.22, -1.32, 23.06], [-3.63, 1.99, 20.98], [-1.21, 0.69, 20.94], [-1.25, 3.28, 20.91], [-7.22, -0.04, 18.78], [-0.01, 1.29, 18.76], [-2.59, 2.78, 18.82]], "largest_force_eV_per_A": 0.074}, "run_times": ["structure search with the learned potential PET-MAD and D3 (102 atoms): 117 s on 16 vCPUs (AMD EPYC).", "r²SCAN+rVV10 relaxation of a slab in our DFT code, 3 runs (48 to 102 atoms): 47 to 1,139 s each on 16 vCPUs (AMD EPYC, Intel Xeon).", "r²SCAN+rVV10 single point of a slab in our DFT code (102 atoms): 610 s on 60 vCPUs (Intel Xeon).", "r²SCAN+rVV10 single point of a slab in our DFT code, 2 runs (48 to 54 atoms): 47 to 88 s each on 16 vCPUs (AMD EPYC)."]}